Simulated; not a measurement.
{"formula": "MgCdGe2As4", "space_group": "I-4", "property": "point defect", "of": {"defect": "As vacancy"}, "method": {"name": "DD-RSH-CAM supercell at one k-point, with the atoms held where r²SCAN+rVV10 left them after a search in PBEsol, and corrected for its size", "program": "VASP 6.6.1, with our DFT code for the band gap and the permittivities, our DFT code for the step to the valence-band top, and pydefect 0.10.1 for the correction", "known_error": "Seven anion vacancies' levels were 0.2 eV from measured ones on average. Any check of this hybrid's levels against measurement, here or in the notes, used r²SCAN's step from the supercell's highest filled level to the valence-band top. None was repeated with the hybrid's own step, which is used here. That step is calculated in our DFT code, and is taken to be the same in VASP."}, "notes": ["Charges from +3 to −3 were calculated, in a supercell of 48 atoms whose images lie 10.9 Å apart. There, at one mean-value k-point, away from Γ, VASP relaxed 19 defect structures with PBEsol, and then, with r²SCAN+rVV10, the best at each charge that the defect held. A relaxation stops, often at its first step in the second functional, once it is predicted to gain under 4 meV more in the first or 8 meV in the second, and that gain is counted. One that runs out of steps may have up to 50 meV left. The size correction (after Kumagai and Oba) uses a static permittivity of 13.7 to 13.9 by axis."], "caution": "Some of these results are doubtful; see the notes after them.", "values": {"host_band_gap_eV": 1.24, "stable_charges": [1, 0, -1], "transition_levels": [{"charges": "+1/0", "above_valence_band_eV": 0.46, "below_conduction_band_eV": 0.79}, {"charges": "0/-1", "above_valence_band_eV": 0.49, "below_conduction_band_eV": 0.75}]}, "structure": {"cell": {"a": 5.949, "c": 11.142}, "sites": [["Mg", "2a", 0, 0, 0], ["Cd", "2c", 0, 0.5, 0.25], ["Ge", "2b", 0, 0, 0.5], ["Ge", "2d", 0, 0.5, 0.75], ["As", "8g", 0.2232, 0.2532, 0.6232]], "relaxed_in": "r²SCAN+rVV10", "starting_structure": "a calculated one from the Open Quantum Materials Database"}, "ground_state": {"method": "r²SCAN+rVV10", "program": "our DFT code", "energy_above_hull_meV_per_atom": 6, "magnetic_order": "none"}, "notes_on_the_results": {"notes": ["VASP then ran DD-RSH-CAM on five of the defect's structures and on the perfect cell, with the atoms held. Those are the states that were stable in r²SCAN or might become so, and the hybrid hasn't tested any other charge. The valence-band top is the perfect cell's highest level, moved by DD-RSH-CAM's own step from its k-point to the true top, and the gap of 1.2 eV is DD-RSH-CAM's by our DFT code. The step from the perfect cell's highest filled level to the valence-band top is 0.38 eV, by two DD-RSH-CAM runs in our DFT code on r²SCAN+rVV10's structures: the perfect supercell at its one k-point, and the crystal's own cell on a k-mesh. Having only one k-point shifts that level, usually downwards through the exact exchange, and counting the step from it cancels that error. DD-RSH-CAM's share of exact exchange falls from 100% at short range to 9% at long range, which is the inverse of the crystal's electronic permittivity, and is half way between at 0.4 Å.", "As the Fermi level rises through the gap, the defect's charge goes from +1 to 0, then −1. (+1/0) lies 0.46 eV above the valence-band top and 0.79 eV below the conduction-band bottom. (0/−1) lies 0.49 eV above the valence-band top and 0.75 eV below the conduction-band bottom.", "Counting from the valence-band top, the study from r²SCAN+rVV10's energies, in HSE06's gap of 1.1 eV, has (+1/0) at 0.25 eV; (0/−1) at 0.39 eV. That puts (+1/0) 0.86 eV and (0/−1) 0.72 eV below HSE06's conduction-band bottom.", "At a charge of +1, its 2 nearest Ge (at first 2.43 Å away) move by up to 0.3 Å outwards and 0.4 Å inwards, its nearest Mg (at first 2.60 Å away) moves about 0.15 Å inwards, and its nearest Cd (at first 2.64 Å away) moves about 0.25 Å outwards. At a charge of 0, with one unpaired electron and 67% of the atoms' spin on two Ge and three As, its 2 nearest Ge (at first 2.43 Å away) move about 0.3 Å inwards, its nearest Mg (at first 2.60 Å away) moves about 0.55 Å inwards, and its nearest Cd (at first 2.64 Å away) moves about 0.25 Å outwards. At a charge of −1, its 2 nearest Ge (at first 2.43 Å away) move about 0.35 Å inwards, its nearest Mg (at first 2.60 Å away) moves about 0.8 Å inwards, and its nearest Cd (at first 2.64 Å away) moves about 0.25 Å outwards.", "The charge 0 is stable by only 0.01 eV, which is within this method's error, so it may not be stable at all.", "The remaining notes are on the crystal's structure and ground state.", "At its size, the gap in r²SCAN+rVV10 is typically 20 to 40% too narrow, by our tests, and can be under half the real one."]}, "run_times": {"this_property": ["Our DFT code, r²SCAN DFPT permittivity and Born charges with their ground state (8 atoms, 200 k-points, further k-points of its own for the field's response): 5.0 min on 4 vCPUs (Intel Xeon 6975P-C).", "Our DFT code, RPA@r²SCAN dielectric matrix at one q-point with its ground state (8 atoms, 4 k-points, 823 empty bands, 150 eV screening cutoff): 17 s on 16 vCPUs (AMD EPYC).", "Our DFT code, DD-RSH-CAM single point (8 atoms, 75 k-points): 48 s on 16 vCPUs (AMD EPYC).", "Our DFT code, DD-RSH-CAM's screened stand-in single point with band energies (8 atoms, 75 k-points, bands at 2 k-points): 77 s on 16 vCPUs (AMD EPYC).", "Our DFT code, r²SCAN single point, 2 runs (8 atoms): 10 s (4×4×4 k-mesh) and 13 s (200 k-points) on 4 vCPUs.", "Our DFT code, r²SCAN single point with band energies, 3 runs (8 atoms): from 9 s (128 k-points, bands at 3 k-points) to 23 s (128 k-points, bands at 97 k-points) on 4 vCPUs, summing to 45 s.", "Our DFT code, HSE06 single point with band energies (8 atoms, 75 k-points, bands at 2 k-points): 60 s on 16 vCPUs (AMD EPYC).", "Our DFT code, r²SCAN DFPT Γ-point phonons, permittivity and Born charges with their ground state (8 atoms, 200 k-points, further k-points of its own for the field's response): 2.7 min on 16 vCPUs (AMD EPYC).", "pydefect, finite-size charge corrections, 26 runs: 2 to 3 s each on 4 vCPUs (Intel Xeon), summing to 56 s.", "Our DFT code, DD-RSH-CAM single point of the perfect supercell for the step to the valence-band top (48 atoms, 1 k-point): 13 s on 16 vCPUs (Intel Xeon).", "Our DFT code, DD-RSH-CAM single point with band edges for the step to the valence-band top (8 atoms, 125 k-points): 15 s on 16 vCPUs (Intel Xeon).", "Its runs, timed or not, include those on the perfect crystal, and the semilocal search for the defect's structures."]}}